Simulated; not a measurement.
{"step": "SiH3CH3* → CH3* + SiH3*", "covered_by": "Si*, 12 in the cell, or 8.8 a nm²", "face": "C54-TiSi₂(111)", "about": "Part of a network of reactions for the thermal atomic layer deposition of TiSi2 on itself. The slab was cut from the crystal at rev-vdW-DF2's lattice (a = 4.805, b = 8.267, c = 8.541 Å), and is 6.9 Å thick, with its lowest 42% of atoms held and Si outermost. In rev-vdW-DF2 it had the lowest surface energy of 26 endings of 9 low-index faces that aren't polar, each in its smallest cell, at chemical potentials midway between those of the film's equilibria with its two neighbouring solids. In rev-vdW-DF2's tests of this slab with Cl, CO and an adatom, a finer k-mesh than the energies' moved an energy of adsorption by up to 0.01 eV (1.1%), a wider cell (where the site was the same) by 0.006 eV (0.5%), and more held layers by 0.04 eV (3.5%), where the percentages are of those energies' mean size. The film is taken to be this form of the crystal, though it may grow in another, or be amorphous.", "method": "Plane-wave PAW DFT in our DFT code. rev-vdW-DF2 made the structures and vibrations, from starts that learned potentials proposed, and r²SCAN+rVV10, optB88-vdW and RPBE are single points on those structures. optB88-vdW is close kin to rev-vdW-DF2, so their agreement shows little. RPBE has no dispersion, so it binds large fragments too weakly, to the slab and to each other. A star marks what is adsorbed. Energies are electronic, with no zero-point energy unless they say so. PET-MAD ran with D3 dispersion. The slab is Ti24Si48, with its lowest 30 atoms held, in a cell of 1.36 nm² by 25 Å, with a dipole correction. Its k-mesh is 2×2 shifted for structures and 3×3 for energies, which are extrapolated from a Gaussian smearing of 0.2 eV. Each energy had a search for lower electronic states. rev-vdW-DF2's also tested for a magnet, and the other methods have spin only where it found one. In a bond or a structure the slab's atoms are marked (s) and the layer's (l), and z is from the slab's highest atom under the layer alone. Atoms count as bonded within 1.22 times the sum of their covalent radii plus 0.1 Å, and hollows of different stacking aren't told apart. Wavenumbers are with the slab held still, so by the reduced mass the stretch of a bond to one of its atoms is too low, by up to about half where that atom is much the lighter. The layer is held still too, so the stretch of a heavy atom's bond to one of its light atoms can be several times too low. The layer serves as the surface. Its atoms stay near their places in the lowest arrangement found in which all touch the slab, and none of the slab's moves by over about 1.8 Å. Each energy is taken against that layer alone. Whatever the equation names is added to the whole layer. Whether such a layer would form, or last at a process's temperature, isn't tested here. Each reactant and product is at its lowest found, in a cell of its own with the whole layer. But SiH3CH3* was sought by landing the free molecule, so a lower form may lie behind a barrier. A path may pass through such a form, and the values still count from the given one.", "the_layer_alone_in_rev-vdW-DF2": {"copies_by_their_bonds": {"Si to 4 Si and 2 Ti": 6, "Si to 2 Si and 1 Ti": 6}, "contacts_of_bonding_length_between_copies": {"Si–Si": 12}, "it_rebuilds_the_face": "It moves atoms of the slab by up to about 1.2 Å."}, "search": "The learned potential PET-MAD began 18 scans and 40 guesses with the bonds half made, and refined the lowest. DFT tried 2 of its lowest paths, and a lower one may exist. Moves between sites are taken to be faster than the step.", "known_errors": ["Against 15 barriers of small molecules on Ru, Rh, Ir and NiAl, derived from measurements (three are those of functionals that match molecular beams, one of them RPBE), the mean absolute error was 0.41 eV (46% of the mean size) in rev-vdW-DF2, 0.50 (55%) in r²SCAN+rVV10, 0.35 (39%) in optB88-vdW and 0.16 (18%) in RPBE. On average rev-vdW-DF2 put the 7 from the gas 0.56 eV (77%) too low, the 5 splittings on the surface 0.29 eV (31%) too low and the 3 recombinations 0.28 eV (22%) too high. In rev-vdW-DF2, 29 differences between them of over 0.2 eV (0.87 on average) were 58% off, and 86% had the right sign. So rev-vdW-DF2 missed our pass mark (0.2 eV and 25%, with differences under 50% off and 85% right in sign). RPBE met it. Trends between faces are barely tested. No measured case had a halogen, a precursor or a large ligand, or was on Mo or a silicide.", "That check is of clean faces. Among spectators only two values were checked, water's binding among O on Ru and CO's barrier to burning among O on Rh (with 0.44 of a layer, against the measured 0.5), and the mean absolute error was 0.18 eV (20% of the mean size) in rev-vdW-DF2, 0.33 (37%) in r²SCAN+rVV10, 0.18 (21%) in optB88-vdW and 0.27 (30%) in RPBE. These are too few for a pass.", "A lower arrangement may exist. A fragment that is no step's reactant has seldom had such a start.", "Of 161 random states and tops on covered faces, a search twice as long from another seed found one lower by over 0.1 eV for 29 (18%), by 1.12 eV at most, and only a higher one for 25. It found one for 1 of the 2 that had none.", "In 14 random cases with no spin in the narrower cells, VASP's r²SCAN+rVV10 gave the saddles' heights over their two ends within 0.008 eV of this program's on average (1.0% of their mean size), and 0.04 eV at worst."], "outcome": "The top is a saddle that was converged on DFT's forces, with a negative curvature along its mode. DFT relaxations from its two sides gave the structures before and after it. Those could stop at 0.05 eV/Å, so either may be a shelf and no true minimum.", "top_above_the_reactants_eV": {"covered": {"rev-vdW-DF2": 1.61, "r²SCAN+rVV10": 1.62, "optB88-vdW": 1.71, "RPBE": 1.82, "range": "0.21 eV, 12% of their mean size (0.10 eV without RPBE)"}, "clean": {"rev-vdW-DF2": 0.81, "r²SCAN+rVV10": 0.81, "optB88-vdW": 0.89, "RPBE": 0.86}}, "top_above_the_free_molecule_eV": {"covered": {"rev-vdW-DF2": 1.31, "r²SCAN+rVV10": 1.34, "optB88-vdW": 1.33, "RPBE": 2.0, "range": "0.69 eV, 46% of their mean size (0.03 eV without RPBE)", "signs": "agree"}, "clean": {"rev-vdW-DF2": 0.38, "r²SCAN+rVV10": 0.36, "optB88-vdW": 0.47, "RPBE": 1.05}}, "top_above_the_products_eV": {"covered": {"rev-vdW-DF2": 2.21, "r²SCAN+rVV10": 2.4, "optB88-vdW": 2.22, "RPBE": 2.37, "range": "0.19 eV, 8% of their mean size (0.19 eV without RPBE)"}, "clean": {"rev-vdW-DF2": 0.74, "r²SCAN+rVV10": 0.78, "optB88-vdW": 0.76, "RPBE": 0.7}}, "reaction_energy_eV": {"covered": {"rev-vdW-DF2": -0.6, "r²SCAN+rVV10": -0.77, "optB88-vdW": -0.51, "RPBE": -0.55, "range": "0.26 eV, 43% of their mean size (0.26 eV without RPBE)", "signs": "agree"}, "clean": {"rev-vdW-DF2": 0.06, "r²SCAN+rVV10": 0.03, "optB88-vdW": 0.14, "RPBE": 0.16}}, "rise_of_the_top_from_the_clean_face_eV": {"rev-vdW-DF2": 0.93, "r²SCAN+rVV10": 0.98, "optB88-vdW": 0.86, "RPBE": 0.95, "range": "0.12 eV, 13% of their mean size (0.12 eV without RPBE)", "signs": "agree"}, "rates": {"about": "By transition-state theory, at kT/h over the highest in free energy of the top and the two sides, with no tunnelling, diffusion or count of equivalent paths. Where two fragments meet, a constant is per site, and is to be multiplied by both coverages. The adsorbate's atoms vibrate harmonically on a rigid slab, with imaginary modes and those under 50 cm⁻¹ raised to that, which understates the entropy of what is loosely bound. They leave out the layer's own vibrations and the entropy of its arrangements.", "°C": [200, 300, 400], "forward": {"rev-vdW-DF2_zero_point_change_to_the_top_eV": -0.04, "rev-vdW-DF2_prefactor_over_the_top_at_300_°C_per_s": "2.0e+11", "log10_rate_constant_per_s": {"rev-vdW-DF2": [-5.4, -2.5, -0.4], "r²SCAN+rVV10": [-5.6, -2.6, -0.5], "optB88-vdW": [-6.5, -3.4, -1.2], "RPBE": [-7.7, -4.4, -2.0], "range": [2.3, 1.9, 1.6], "range_without_RPBE": [1.1, 0.9, 0.8]}}, "backward": {"rev-vdW-DF2_zero_point_change_to_the_top_eV": -0.03, "rev-vdW-DF2_prefactor_over_the_top_at_300_°C_per_s": "1.2e+12", "log10_rate_constant_per_s": {"rev-vdW-DF2": [-11.2, -7.1, -4.2], "r²SCAN+rVV10": [-13.2, -8.8, -5.7], "optB88-vdW": [-11.3, -7.2, -4.3], "RPBE": [-12.9, -8.5, -5.4], "range": [2.0, 1.7, 1.5], "range_without_RPBE": [2.0, 1.7, 1.5]}}, "from_the_gas": {"about": "Of an ideal gas that is trapped at every collision, and then either leaves or takes this step, on 15 sites a nm².", "collisions_per_site_and_s_at_10_Pa": [12000.0, 11000.0, 10000.0], "log10_chance_per_collision": {"rev-vdW-DF2": [-17.4, -14.8, -13.0], "r²SCAN+rVV10": [-17.7, -15.1, -13.2], "optB88-vdW": [-17.7, -15.1, -13.2], "RPBE": [-24.8, -20.9, -18.2], "range": [7.4, 6.1, 5.2], "range_without_RPBE": [0.3, 0.3, 0.2]}}}, "in_rev-vdW-DF2": {"apart": {"SiH3CH3*": "no bond to the slab", "CH3*": "C to 1 Si", "SiH3*": "Si to 1 Si"}, "along_the_path": {"before": {"eV_against_the_top_on_the_structures_mesh": -1.59, "parting_C1–Si5_Å": 1.88, "bonded": "no bond to the slab"}, "top": {"eV_against_the_top_on_the_structures_mesh": 0.0, "parting_C1–Si5_Å": 2.24, "bonded": "C to 1 Si; Si to 1 Si"}, "after": {"eV_against_the_top_on_the_structures_mesh": -1.5, "parting_C1–Si5_Å": 3.31, "bonded": "C to 1 Si; Si to 1 Si"}}, "at_the_top": {"bonds_to_the_slab_Å": {"C1–Si(l)": [2.32], "Si5–Si(l)": [2.44]}, "own_bonds_Å": {"C1–H2": 1.1, "C1–H3": 1.1, "C1–H4": 1.1, "C1–Si5": 2.24, "Si5–H6": 1.51, "Si5–H7": 1.49, "Si5–H8": 1.49}, "bader_charge_e": 0.01, "bader_charges_e": {"C1": -0.52, "H2": 0.04, "H3": 0.05, "H4": 0.04, "Si5": 2.29, "H6": -0.62, "H7": -0.65, "H8": -0.64}, "work_function_eV": {"the_layer_alone": 5.03, "with_it": 4.61}, "wavenumbers_cm-1": "292i 65 74 102 169 212 287 300 548 580 649 724 823 922 965 1139 1365 1380 1976 2135 2161 2926 3006 3068", "structure_Å": "C1 0.00 0.00 3.01; H2 0.01 -0.99 2.52; H3 -0.36 -0.15 4.04; H4 1.00 0.46 3.02; Si5 -1.64 1.51 3.06; H6 -2.54 2.52 2.38; H7 -2.56 0.57 3.76; H8 -0.78 2.32 3.98; Si(l) -0.72 0.74 0.93"}}, "notes": ["SiH3CH3* is bound differently on the clean face (Si to 1 Ti; H to 1 Ti), so the two faces' values are of unlike states.", "SiH3CH3* is taken as it lands from the gas, with no full bond from its Si to the slab. A form with one may be much lower, and may be the one in which it lands on another face.", "In RPBE the reactant lies above the free molecule at this structure, so barriers and rates from that state mean little there."], "run_times": ["a search for a fragment's layers with the learned potential PET-MAD (102 atoms): 2,171 s on 16 vCPUs (AMD EPYC).", "anneals by molecular dynamics, and relaxations with a learned potential, and not DFT (84 atoms): 143 s on one shared H100.", "relaxations with a learned potential, and not DFT (84 atoms): 1 s on one shared H100.", "rev-vdW-DF2 relaxation of a slab in our DFT code, 3 runs (84 atoms): 47 to 68 s each on 16 vCPUs (AMD EPYC).", "rev-vdW-DF2 single point on a slab in our DFT code, with a search for lower electronic states, 4 runs (84 to 92 atoms): 19 to 487 s each on 16 vCPUs (AMD EPYC, Intel Xeon).", "a search for a fragment's poses with the learned potential PET-MAD (92 atoms): 186 s on 16 vCPUs (AMD EPYC).", "a search for a step's saddles with the learned potential PET-MAD (92 atoms): 1,467 s on 16 vCPUs (Intel Xeon).", "rev-vdW-DF2 search for a saddle and its ends in our DFT code, with the learned potential PET-MAD choosing the steps (92 atoms): 585 s on 16 vCPUs (AMD EPYC).", "r²SCAN+rVV10 single point on a slab in our DFT code, with a search for lower electronic states, 2 runs (84 to 92 atoms): 125 to 173 s each on 16 vCPUs (AMD EPYC, Intel Xeon).", "optB88-vdW single point on a slab in our DFT code, with a search for lower electronic states, 2 runs (84 to 92 atoms): 47 to 71 s each on 16 vCPUs (AMD EPYC, Intel Xeon).", "RPBE single point on a slab in our DFT code, with a search for lower electronic states, 2 runs (84 to 92 atoms): 74 to 77 s each on 16 vCPUs (AMD EPYC, Intel Xeon).", "rev-vdW-DF2 force constants of an adsorbate by finite differences in our DFT code, 2 runs (92 atoms): 419 to 1,158 s each on 16 vCPUs (AMD EPYC, Intel Xeon)."]}